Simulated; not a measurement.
{"material": "amorphous SiO₂/largely crystalline HfO₂ with an oxide layer of 75% B and 25% Ag", "family": "dipole layers between amorphous silica and largely crystalline hafnia", "design": {"dopant": "Ag", "codopant": "B", "share": 75}, "added_cations_1e14_per_cm2": {"Ag": 1.81, "B": 5.44}, "method": "Learned potentials made this structure. NEP89 quenched the two films, and PET-MAD relaxed them, and then, with every mass set to 25 u, melted the middle of the stack at 5000 K, held it at 3200 K for 4.5 ps, cooled it to 1400 K in 9 ps and then to 100 K, and relaxed it. r²SCAN at 500 eV (PAW, Γ point, dipole correction) then relaxed it for up to 12 steps, towards 0.12 eV/Å. Atoms tagged 0 stayed where the potentials put them, and those tagged 2 moved as one body. The undoped stacks' and crystalline oxides' values were calculated beforehand in the DFT code, with the same PAW files. A threshold shift is the vacuum step of a blank, which is the same stack with a layer of HfO₂, less this stack's.", "check_against_measurements": "This method missed its check: for six elements, differences between mean shifts were 0.32 V off, where 0.25 was allowed and predicting no change gives 0.44. That supports a large change's direction, and not its size. The other quantities are unchecked. No measured shift was compared for Ag. No measured shift was compared for B.", "limits": "There is no silicon channel, gate metal or fixed charge, and the layer was put at the interface by hand. The potentials have no explicit long-range electrostatics. PET-MAD's energies favour large dipoles more than r²SCAN's do, so it probably exaggerates differences between layers. The slab's free faces can set its gap. The melt's height is fixed by an assumed volume for each oxide, which the added thickness mostly repeats.", "note": "This is one small glass. Its step scatters from glass to glass by 0.6 to 1.2 V, depending on the layer, so only the mean of many is a prediction. A state's shares are as the DFT code divides it among the atoms, and another division would give other shares.", "zero_of_the_shifts": "The blank only adds HfO₂ to HfO₂, which should shift nothing, yet its vacuum step lies 0.26 ± 0.05 V from that of the stack with no layer, for an unknown cause. So the zero of these shifts is unsure by about that much, and those from the blank were mostly more negative than the measured ones.", "threshold_shift_of_all_cells_V": {"mean": -0.613, "standard_error": 0.095, "cells": 127, "mean_from_the_stack_with_no_layer": -0.352}, "r2SCAN": {"vacuum_step_hafnia_less_silica_eV": 1.49, "slab_gap_eV": 1.767, "highest_filled_state_shares": {"O": 0.96, "Si": 0.0, "Hf": 0.04, "B": 0.0, "Ag": 0.0}, "lowest_empty_state_shares": {"O": 0.5, "Si": 0.09, "Hf": 0.0, "B": 0.0, "Ag": 0.41}, "threshold_shift_V": -2.037, "largest_force_left_eV_per_angstrom": 0.091, "dopants": {"Ag": {"effective_coordination_number": 3.32, "oxygen_bond_angstrom": 2.337, "share_of_its_oxygens_on_Si": 0.86, "share_of_its_oxygens_on_Hf": 0.14}, "B": {"effective_coordination_number": 2.99, "oxygen_bond_angstrom": 1.371, "share_of_its_oxygens_on_Si": 0.24, "share_of_its_oxygens_on_Hf": 0.71}}, "Si_O_Si_bridges": 43, "oxygens_on_one_Si": 10, "O_O_bonds": 0}, "structure_from_the_learned_potentials": {"cell_angstrom": [10.5, 10.5, 29.0], "elements": "O O Si Si O O O O O Si O O O Si Si Si O O Si O Si O O Si O Si O Si O O O O O O O Si Si O Si O Si Si Si O O O Si Si O Si O O O O Si O O Si O O O O O O Si O O O O O Si O Hf O O O O Hf Hf Hf O O O O O Hf O Hf O Hf O O O O Hf Hf O O Hf O O O Hf Hf Hf O O O O Hf O O Hf O O Hf Hf O O O O O O O O Hf O Hf O O O O Hf O O O Hf Hf O Hf O O Hf O B O O B O O O O O O O B B B Ag O Ag B", "tags": "010111000101001111101011001110110110000000100001010000011011101101010011221212221111212121112222121211121222112221121122122111121112122122211212111111111111111111", "positions_angstrom": [[4.548, 9.423, 6.457], [9.828, 3.483, 9.528], [1.286, 8.733, 9.066], [0.324, 2.259, 9.983], [3.758, 2.562, 14.767], [3.804, 1.329, 11.012], [8.358, 1.677, 8.627], [8.595, 7.397, 7.92], [8.01, 4.345, 7.732], [3.984, 5.49, 10.269], [7.079, 8.586, 5.967], [10.012, 1.061, 10.713], [4.397, 6.359, 8.844], [4.321, 5.8, 7.347], [4.379, 0.378, 12.258], [3.253, 0.944, 14.832], [9.212, 9.014, 10.121], [7.219, 5.598, 12.683], [7.877, 6.8, 11.841], [0.946, 1.65, 8.609], [9.365, 7.523, 9.393], [2.76, 8.645, 8.378], [5.999, 1.548, 9.862], [3.147, 4.077, 14.423], [8.089, 6.135, 5.741], [7.242, 4.876, 6.388], [3.142, 0.339, 13.342], [4.493, 2.29, 9.922], [5.391, 7.472, 13.669], [6.336, 0.711, 5.485], [4.534, 9.275, 11.722], [2.822, 4.058, 12.824], [6.229, 2.314, 7.524], [5.674, 0.995, 12.912], [0.346, 4.847, 12.343], [0.662, 1.818, 6.998], [0.393, 9.435, 6.391], [3.767, 2.085, 8.459], [6.037, 2.273, 5.927], [2.039, 2.406, 6.422], [8.977, 3.139, 8.196], [6.831, 1.205, 8.525], [10.269, 9.987, 10.946], [0.237, 0.528, 6.092], [6.647, 10.227, 7.904], [4.456, 2.57, 5.786], [3.451, 2.866, 7.041], [9.383, 8.885, 13.572], [1.895, 8.942, 5.949], [1.721, 4.299, 11.677], [9.952, 2.892, 6.913], [6.951, 3.549, 5.415], [3.434, 4.455, 7.324], [9.718, 8.455, 5.798], [8.378, 7.651, 6.333], [4.596, 3.936, 10.195], [2.392, 5.29, 10.55], [3.227, 8.516, 6.804], [10.207, 9.769, 12.515], [8.911, 7.539, 12.842], [1.44, 2.885, 10.936], [3.613, 6.975, 6.477], [4.345, 5.074, 14.733], [4.478, 6.552, 11.373], [6.135, 9.835, 6.406], [8.657, 6.482, 10.423], [0.512, 7.299, 9.242], [6.684, 7.864, 11.384], [0.296, 9.447, 8.004], [5.799, 5.492, 6.781], [5.197, 7.83, 12.143], [1.271, 9.577, 10.425], [1.466, 0.15, 22.055], [5.301, 8.904, 21.576], [1.552, 8.892, 17.771], [0.098, 0.153, 23.528], [6.613, 1.51, 17.651], [9.303, 1.899, 23.155], [1.466, 7.15, 22.054], [9.303, 8.898, 23.158], [9.258, 1.473, 18.844], [6.753, 3.69, 15.114], [4.554, 2.746, 17.467], [1.662, 5.418, 17.804], [5.346, 7.153, 23.534], [8.028, 7.655, 17.329], [8.158, 0.149, 23.584], [2.617, 5.524, 19.5], [2.578, 1.9, 21.771], [7.506, 4.42, 18.289], [4.073, 4.098, 19.228], [4.172, 0.161, 19.143], [0.099, 7.152, 23.529], [8.158, 3.65, 23.582], [4.051, 8.898, 23.159], [6.715, 7.15, 22.06], [1.24, 0.168, 19.911], [0.051, 5.405, 21.571], [0.586, 1.977, 19.353], [7.826, 1.9, 21.772], [1.141, 2.202, 17.443], [9.192, 8.948, 18.662], [6.179, 5.766, 14.46], [1.466, 3.65, 22.054], [4.596, 8.729, 18.75], [8.158, 7.149, 23.585], [5.347, 0.152, 23.533], [7.827, 5.401, 21.771], [1.416, 3.695, 19.965], [5.291, 1.736, 19.384], [7.829, 8.899, 21.772], [5.347, 3.652, 23.534], [4.05, 5.399, 23.16], [1.852, 0.856, 15.59], [9.784, 4.789, 14.524], [4.051, 1.898, 23.161], [5.676, 2.018, 15.871], [3.929, 7.037, 19.476], [0.052, 8.904, 21.572], [5.3, 5.404, 21.577], [8.097, 9.763, 16.445], [0.098, 3.651, 23.527], [2.906, 3.65, 23.582], [6.525, 8.658, 18.241], [9.209, 3.158, 13.042], [7.926, 0.122, 18.428], [4.545, 0.414, 15.643], [6.716, 0.149, 22.061], [1.286, 7.107, 19.978], [6.777, 3.404, 19.8], [5.712, 4.813, 17.57], [2.906, 0.149, 23.583], [0.382, 4.998, 16.445], [0.051, 1.904, 21.569], [2.58, 8.9, 21.768], [8.097, 6.2, 18.668], [9.302, 5.4, 23.156], [6.714, 3.65, 22.06], [5.3, 1.905, 21.576], [8.708, 3.018, 15.061], [3.726, 8.372, 17.013], [2.905, 7.149, 23.581], [0.513, 8.836, 19.422], [2.578, 5.4, 21.77], [9.959, 4.295, 13.24], [6.703, 0.358, 19.958], [7.544, 1.233, 15.215], [4.729, 3.987, 18.051], [10.085, 6.947, 16.463], [10.371, 8.603, 14.794], [7.187, 6.671, 15.865], [9.086, 4.009, 16.949], [8.136, 9.775, 14.067], [10.236, 1.872, 15.566], [1.795, 4.308, 15.243], [0.907, 1.648, 16.218], [0.41, 7.765, 15.699], [2.394, 8.305, 16.865], [5.679, 8.528, 9.368], [1.776, 7.664, 15.787], [7.474, 1.94, 12.263], [7.929, 10.399, 15.261]]}, "structure_after_r2SCAN": {"cell_angstrom": [10.5, 10.5, 29.0], "elements": "O O Si Si O O O O O Si O O O Si Si Si O O Si O Si O O Si O Si O Si O O O O O O O Si Si O Si O Si Si Si O O O Si Si O Si O O O O Si O O Si O O O O O O Si O O O O O Si O Hf O O O O Hf Hf Hf O O O O O Hf O Hf O Hf O O O O Hf Hf O O Hf O O O Hf Hf Hf O O O O Hf O O Hf O O Hf Hf O O O O O O O O Hf O Hf O O O O Hf O O O Hf Hf O Hf O O Hf O B O O B O O O O O O O B B B Ag O Ag B", "tags": "010111000101001111101011001110110110000000100001010000011011101101010011221212221111212121112222121211121222112221121122122111121112122122211212111111111111111111", "positions_angstrom": [[4.548, 9.423, 6.457], [9.835, 3.478, 9.522], [1.286, 8.733, 9.066], [0.332, 2.258, 9.988], [3.873, 2.527, 14.65], [3.802, 1.259, 10.975], [8.358, 1.677, 8.627], [8.595, 7.397, 7.92], [8.01, 4.345, 7.732], [4.018, 5.461, 10.257], [7.079, 8.586, 5.967], [10.024, 1.054, 10.7], [4.397, 6.359, 8.844], [4.321, 5.8, 7.347], [4.44, 0.294, 12.187], [3.409, 0.91, 14.796], [9.225, 9.01, 10.115], [7.301, 5.551, 12.659], [7.932, 6.768, 11.827], [0.946, 1.65, 8.609], [9.367, 7.518, 9.394], [2.76, 8.645, 8.378], [5.992, 1.532, 9.846], [3.242, 4.039, 14.359], [8.089, 6.135, 5.741], [7.242, 4.876, 6.388], [3.27, 0.258, 13.324], [4.493, 2.263, 9.923], [5.467, 7.419, 13.664], [6.336, 0.711, 5.485], [4.556, 9.178, 11.655], [2.899, 4.065, 12.757], [6.229, 2.314, 7.524], [5.806, 0.869, 12.696], [0.397, 4.861, 12.28], [0.662, 1.818, 6.998], [0.393, 9.435, 6.391], [3.767, 2.085, 8.459], [6.037, 2.273, 5.927], [2.039, 2.406, 6.422], [8.977, 3.139, 8.196], [6.831, 1.205, 8.525], [10.275, 9.982, 10.953], [0.237, 0.528, 6.092], [6.647, 10.227, 7.904], [4.456, 2.57, 5.786], [3.451, 2.866, 7.041], [9.423, 8.843, 13.57], [1.895, 8.942, 5.949], [1.77, 4.298, 11.642], [9.952, 2.892, 6.913], [6.951, 3.549, 5.415], [3.434, 4.455, 7.324], [9.718, 8.455, 5.798], [8.378, 7.651, 6.333], [4.623, 3.905, 10.18], [2.42, 5.278, 10.495], [3.227, 8.516, 6.804], [10.217, 9.77, 12.518], [8.996, 7.506, 12.791], [1.476, 2.876, 10.909], [3.613, 6.975, 6.477], [4.442, 5.022, 14.696], [4.539, 6.477, 11.379], [6.135, 9.835, 6.406], [8.684, 6.447, 10.394], [0.512, 7.299, 9.242], [6.73, 7.816, 11.368], [0.296, 9.447, 8.004], [5.799, 5.492, 6.781], [5.261, 7.756, 12.144], [1.277, 9.578, 10.421], [1.555, 0.147, 21.991], [5.39, 8.901, 21.511], [1.614, 8.874, 17.693], [0.187, 0.151, 23.463], [6.763, 1.596, 17.607], [9.392, 1.897, 23.091], [1.555, 7.147, 21.989], [9.392, 8.895, 23.093], [9.356, 1.491, 18.795], [6.892, 3.661, 15.001], [4.563, 2.675, 17.416], [1.794, 5.387, 17.736], [5.435, 7.15, 23.47], [8.114, 7.626, 17.327], [8.247, 0.147, 23.519], [2.724, 5.514, 19.459], [2.667, 1.897, 21.707], [7.627, 4.331, 18.24], [4.202, 4.109, 19.156], [4.272, 0.166, 19.095], [0.188, 7.15, 23.464], [8.247, 3.648, 23.518], [4.14, 8.896, 23.094], [6.804, 7.147, 21.996], [1.338, 0.154, 19.838], [0.14, 5.403, 21.506], [0.694, 1.963, 19.312], [7.915, 1.897, 21.707], [1.221, 2.19, 17.38], [9.28, 8.944, 18.604], [6.291, 5.703, 14.466], [1.555, 3.647, 21.99], [4.689, 8.727, 18.715], [8.246, 7.146, 23.52], [5.436, 0.149, 23.468], [7.916, 5.398, 21.706], [1.526, 3.68, 19.89], [5.378, 1.732, 19.362], [7.918, 8.896, 21.707], [5.436, 3.649, 23.47], [4.139, 5.396, 23.096], [2.027, 0.824, 15.583], [9.886, 4.751, 14.476], [4.14, 1.896, 23.096], [5.796, 2.067, 15.871], [4.038, 7.023, 19.39], [0.141, 8.901, 21.507], [5.389, 5.402, 21.512], [8.142, 9.757, 16.414], [0.187, 3.648, 23.462], [2.995, 3.648, 23.518], [6.607, 8.618, 18.2], [9.322, 3.124, 12.98], [8.038, 0.134, 18.376], [4.748, 0.428, 15.555], [6.804, 0.146, 21.996], [1.398, 7.104, 19.9], [6.875, 3.399, 19.761], [5.852, 4.659, 17.438], [2.995, 0.147, 23.518], [0.51, 4.955, 16.41], [0.14, 1.902, 21.505], [2.668, 8.897, 21.703], [8.18, 6.131, 18.598], [9.391, 5.397, 23.092], [6.804, 3.648, 21.996], [5.389, 1.902, 21.512], [8.855, 2.955, 15.029], [3.816, 8.407, 16.956], [2.994, 7.147, 23.517], [0.608, 8.826, 19.367], [2.667, 5.397, 21.705], [10.04, 4.279, 13.192], [6.8, 0.354, 19.884], [7.632, 1.205, 15.138], [4.813, 3.92, 17.969], [10.198, 6.9, 16.43], [10.419, 8.581, 14.784], [7.306, 6.648, 15.819], [9.217, 3.944, 16.883], [8.137, 9.682, 14.047], [10.374, 1.782, 15.472], [1.892, 4.239, 15.18], [1.039, 1.605, 16.164], [0.5, 7.737, 15.671], [2.485, 8.311, 16.798], [5.478, 8.684, 9.463], [1.872, 7.656, 15.721], [7.565, 1.942, 12.324], [7.965, 10.359, 15.221]]}, "run_times": ["melt and quench of 2 cells with the learned potential PET-MAD, 64 runs (162 atoms): 2,825 to 5,617 s each on 4 vCPUs (AMD EPYC, Intel Xeon).", "r²SCAN relaxation, 127 runs (162 atoms): 125 to 1,172 s each on 16 vCPUs (AMD EPYC, Intel Xeon).", "HSE06 single point, 4 runs (162 atoms): 470 to 717 s each on 16 vCPUs (AMD EPYC, Intel Xeon)."]}